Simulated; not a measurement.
{"formula": "Ru7IrO16", "space_group": "Immm", "property": "vacancy", "of": {"defect": "Ir vacancy", "charge": 0}, "method": {"name": "r²SCAN supercell, relaxed in a fixed cell", "program": "dft", "known_error": "In 25 pure metals the vacancy's energy was 0.3 eV from the measured one on average and up to 1.1 eV off; no alloy or metallic compound was checked, and of magnetic compounds only two oxides, whose O vacancies were 0.3 and 0.9 eV too high."}, "notes": ["It is in a ferrimagnetic supercell of 96 atoms that repeats every 9.0 Å.", "In the compound the chemical potential of Ir is at most its element's, and wherever it is lower, the vacancy costs less by as much.", "The values leave out spin–orbit coupling.", "The remaining notes are on the crystal's structure and ground state.", "Without a U, r²SCAN can turn an insulating oxide or halide with moments into a metal.", "The magnetic orders were compared without spin–orbit coupling, which is strong on Ru, and can change which is lowest.", "r²SCAN can give a metal moments that are too large, or that the real one lacks, and can choose the wrong order."], "structure": {"cell": {"a": 6.351, "b": 6.353, "c": 12.48}, "sites": [["Ru", "2a", 0, 0, 0], ["Ru", "4i", 0, 0, 0.2495], ["Ru", "4j", 0.5, 0, 0.1246], ["Ru", "4j", 0.5, 0, 0.3746], ["Ir", "2c", 0.5, 0.5, 0], ["O", "4e", 0.3042, 0, 0], ["O", "4f", 0.1944, 0.5, 0], ["O", "8l", 0, 0.1956, 0.1251], ["O", "8l", 0, 0.1943, 0.3746], ["O", "8m", 0.3055, 0, 0.2497]], "relaxed_in": "r²SCAN", "starting_structure": "an ordered model of a disordered alloy, made by putting other elements into a structure from the Materials Project or the Crystallography Open Database and relaxing it with the learned potential PET-OMat"}, "values": {"formation_energy_with_its_atom_put_in_its_element_eV": 3.03, "the_same_with_no_atom_moved_eV": 5.45, "element_as": "fcc Ir (space group Fm-3m)", "change_of_net_moment_muB": 1.1}, "ground_state": {"method": "r²SCAN", "program": "dft", "energy_above_hull_meV_per_atom": 0, "magnetic_order": "ferrimagnetic"}, "notes_on_the_results": {"notes": ["Relaxing moves the nearest atoms: 6 O by 0.19 Å outwards on average.", "A learned potential (PET-OMat) gave DFT its first guess, and found no other low minimum by pushing the atoms around this vacancy."]}, "run_times": {"this_property": ["The learned potential PET-OMat, relaxations of a supercell with a vacancy (95 atoms, 1 defect position): 56 s on 16 vCPUs (AMD EPYC).", "r²SCAN relaxation in a fixed cell, 2 runs (3×3×3 k-mesh, spin-polarised): 1.7 min (96 atoms, 5 steps) and 2.2 min (95 atoms, 6 steps) on 16 vCPUs (AMD EPYC).", "r²SCAN single point, 2 runs (24 atoms, spin-polarised): 22 s (108 k-points) and 73 s (600 k-points) on 4 vCPUs (AMD EPYC).", "r²SCAN single point, 2 runs (95 atoms, spin-polarised): 73 s (3×3×3 k-mesh) and 5.0 min (150 k-points) on 16 vCPUs (AMD EPYC).", "Together these used 3.0 vCPU-hours.", "Its runs, timed or not, include those on the perfect crystal, but not any shared ones behind its element's energy."]}}